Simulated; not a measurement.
{"formula": "Ba2AgUO6", "space_group": "C2/m", "property": "electric field gradients and quadrupole couplings", "method": {"name": "r²SCAN", "program": "dft", "known_error": "In our tests on 74 crystals, none a known magnet or with a U, 83 quadrupole couplings lay typically 10% from the measured ones, but small ones can be far off, and in four salts with nearly degenerate d orbitals Fe's Mössbauer splittings were mostly 1.6 to 3 times too large."}, "notes": ["The gradients are for atoms at rest. Vzz is the tensor's principal value of largest size. A coupling is the size of eQVzz/h, for the isotope's tabulated quadrupole moment Q (Stone, IAEA, INDC(NDS)-0833, 2021). A site's number counts its element's sites in the structure's order.", "Spin–orbit coupling is left out, which can move the gradients at and beside U. In our tests it moved some heavy elements' by next to nothing, and Bi's in Bi₂Se₃ by over half.", "The gradients are those of the magnetic state, whose order, uneven filling of the orbitals or slight distortion can give a site a gradient or an asymmetry that the structure's symmetry forbids. Where it makes a site's atoms differ, the largest is given. An NQR line leaves out the hyperfine field of that order, which would split it.", "The remaining notes are on the crystal's structure and ground state.", "r²SCAN can choose the wrong magnetic order, or give one to a crystal that really has none."], "caution": "The crystal's structure or ground state is in some doubt; see the notes after the results.", "values": {"sites": {"Ag": {"Vzz_1e21_V_per_m2": -4.04, "asymmetry": 0.53}, "Ba": {"Vzz_1e21_V_per_m2": -4.24, "asymmetry": 0.37, "isotope": "137Ba", "quadrupole_coupling_size_MHz": 24.2, "highest_NQR_line_MHz": 12.4}, "U": {"Vzz_1e21_V_per_m2": null}, "O1": {"Vzz_1e21_V_per_m2": 1.24, "asymmetry": 0.72, "Vzz_axis": "towards a neighbouring U", "isotope": "17O", "quadrupole_coupling_size_MHz": 0.766, "highest_NQR_line_MHz": 0.212}, "O2": {"Vzz_1e21_V_per_m2": 6.03, "asymmetry": 0.08, "Vzz_axis": "towards a neighbouring Ag", "isotope": "17O", "quadrupole_coupling_size_MHz": 3.73, "highest_NQR_line_MHz": 1.12}}}, "structure": {"cell": {"a": 10.867, "b": 5.898, "c": 6.018, "beta": 122.76}, "sites": [["Ag", "2a", 0, 0, 0], ["Ba", "4i", 0.2538, 0, 0.7692], ["U", "2d", 0, 0.5, 0.5], ["O", "4i", 0.2859, 0, 0.3609], ["O", "8j", 0.0425, 0.2536, 0.7879]], "relaxed_in": "r²SCAN", "starting_structure": "a calculated one from the Alexandria database"}, "ground_state": {"method": "r²SCAN", "program": "dft", "energy_above_hull_meV_per_atom": 29, "magnetic_order": "antiferromagnetic"}, "notes_on_the_results": {"notes": ["In 10²¹ V/m², Vzz comes out as −12.3 (asymmetry 0.23) at U. That isn't given as a value, since the f shell may be partly filled, and this calculation can't be relied on for which of its orbitals are filled.", "By Löwdin's projections, O1's p orbital along the axis of Vzz holds 1.55 electrons, and the two across it 1.62 each on average; O2's p orbital along the axis of Vzz holds 1.52 electrons, and the two across it 1.67 each on average. These counts move charge from anions to cations, so they compare only between sites with like neighbours, and to about 0.03 electron. In our tests an imbalance of under 0.2 electron followed the gradient poorly.", "The remaining notes are on the crystal's structure and ground state.", "Without a U, the gap in r²SCAN of a compound with moments on an open d shell can be several times too narrow."]}, "run_times": {"this_property": ["r²SCAN single point with electric field gradients (20 atoms, 288 k-points, spin-polarised): 1.9 min on 16 vCPUs (Intel Xeon).", "r²SCAN single point (20 atoms, 288 k-points, spin-polarised): 3.0 min on 16 vCPUs (Intel Xeon).", "Together these used 78 vCPU-minutes."]}}